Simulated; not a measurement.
{"formula": "Ba2Ag2AsP", "space_group": "P-6m2", "property": "large polarons", "method": {"name": "r²SCAN+rVV10, by Fröhlich's model and Feynman's solution of it, from the band masses, the Born charges and the vibrations at Γ, with the response to a field in r²SCAN", "program": "dft", "known_error": "In our tests on six simple semiconductors and halides, the electrons' coupling lay within 20% of the value that follows from measurements in five (listed by Devreese, arXiv:cond-mat/0004497) and was half of it in CuCl (whose measured phonon we took from memory), and holes, edges of d or f bands and compounds of Pb, Bi or Po weren't tested."}, "notes": ["Spin–orbit coupling is left out. Where an edge is made of the levels of As, other than s levels, it can change that carrier's mass severalfold, and the other values change with the mass.", "Masses are in electron masses, at the polar phonons' energy from each band edge, and α is the Fröhlich coupling. The model leaves out short-range forces, which can trap a carrier whatever its α."], "caution": "Some of these results are doubtful; see the notes after them.", "structure": {"cell": {"a": 4.548, "c": 8.881}, "sites": [["Ba", "2g", 0, 0, 0.2468], ["Ag", "1c", "1/3", "2/3", 0], ["Ag", "1f", "2/3", "1/3", 0.5], ["As", "1d", "1/3", "2/3", 0.5], ["P", "1e", "2/3", "1/3", 0]], "relaxed_in": "r²SCAN+rVV10", "starting_structure": "a calculated one from the Open Quantum Materials Database"}, "values": {"electron_frohlich_coupling": 0.801, "electron_polaron_binding_meV": 18, "electron_polaron_mass_m_e": 0.61, "hole_frohlich_coupling": 0.495, "hole_polaron_binding_meV": 11, "hole_polaron_mass_m_e": 0.21, "mean_longitudinal_polar_phonon_meV": 22}, "ground_state": {"method": "r²SCAN+rVV10", "program": "dft", "energy_above_hull_meV_per_atom": 4, "magnetic_order": "none"}, "notes_on_the_results": {"notes": ["ε∞ is 11.57 and ε₀ is 21.6, and 1/ε∞ − 1/ε₀, as a mean over directions, is 0.0420. The longitudinal polar modes that screen most lie between 13 and 29 meV.", "Electrons, at M: the conductivity mass is 0.53, and α uses ⟨√m⟩² = 0.52, over 2 bands. Summed over the polar modes, α is 0.80, and with a mean phonon of 22 meV the length √(ħ/2mω) is 18.4 Å. The polaron is bound by 17.6 meV, and its mass is 0.61. By direction and band, the masses run from about 0.15 to 0.99 or more, so one mass stands for them only roughly. Another valley at Γ, 0.13 eV further from the gap, is left out.", "Holes, at Γ: the conductivity mass is 0.19, and α uses ⟨√m⟩² = 0.18, over 2 bands. Summed over the polar modes, α is 0.50, and with a mean phonon of 22 meV the length √(ħ/2mω) is 30.9 Å. The polaron is bound by 10.8 meV, and its mass is 0.21. With the band's anisotropy, the coupling adds to the polaron's mass, to first order, as α = 0.55 would in a round band. By direction and band, the masses run from about 0.044 to 0.83 or more, so one mass stands for them only roughly.", "Each band within 0.12 eV of an edge is calculated out to 0.4 Å⁻¹ from it, and interpolated smoothly between the calculated directions. The conductivity mass is from the carriers' mean squared speed in those bands, by Boltzmann's weights. Their kT is set to two fifths of the phonons' energy, so that a parabolic band's current would be carried at that energy.", "For the coupling and the range of masses, a band is taken as a parabola in each direction, which understates α and the polaron's mass where it flattens further out. Where it doesn't reach the phonons' energy, the parabola is fitted where it comes nearest to that, and is rough. In the coupling, a split-off band counts by its Boltzmann factor at 300 K, or is left out if it's over 0.04 eV away and flat in some direction. A polaron's mass is the conductivity mass times the factor that Feynman's whole solution gives for the ellipsoid that best fits its band.", "With so narrow a calculated gap, ε∞ and a light band's mass can be far off, and the polarons' values with them.", "The remaining notes are on the crystal's structure and ground state.", "In r²SCAN+rVV10, a gap as narrow as this crystal's is often half the real one, or less."]}, "run_times": {"this_property": ["r²SCAN+rVV10 finite-difference Γ-point phonons with their ground state (6 atoms, 320 k-points): 46 s on 16 vCPUs (AMD EPYC).", "r²SCAN DFPT permittivity and Born charges with their ground state (6 atoms, 320 k-points, further k-points of its own for the field's response): 43 s on 16 vCPUs (AMD EPYC).", "r²SCAN+rVV10 single point with band energies, 4 runs (6 atoms, 196 k-points): from 7 s (bands at 3 k-points) to 16 s (bands at 49 k-points) on 4 vCPUs (AMD EPYC), summing to 45 s.", "Together these used 27 vCPU-minutes."]}}